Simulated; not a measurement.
{"formula": "Ra2PdAmO6", "space_group": "Fm-3m", "property": "band gap", "method": {"name": "HSE06, without phonons or spin–orbit coupling", "program": "our DFT code", "known_error": "We have no test on such magnets, and in our tests on four magnetic dioxides of actinides HSE06 missed the measured gap by 0.3 eV on average."}, "notes": ["The least direct gap is taken within one spin.", "With americium this gap may depend on the code: in our one test, of its diiodide, VASP's was 0.4 eV narrower than our DFT code's.", "HSE06's band edges were sought on its k-mesh, at points where the ground state's bands lie at or near their edges, and where its own levels pointed to a narrower gap. So a place that symmetry doesn't fix is usually taken from those bands, and is only rough.", "HSE06 with spin–orbit coupling isn't set up here for magnets.", "Spin–orbit coupling, which is left out, splits a partly filled f shell, and may change this gap markedly.", "Coordinates of k are in the reciprocal axes of the conventional cell.", "The remaining notes are on the crystal's structure and ground state.", "Nearly all the compounds of Am and Ra from which the hull is built are copies of like elements' compounds, so a missing competing phase is likelier than usual.", "A partly filled 5f shell has several states in r²SCAN, and a calculation can end in one that is up to 0.1 eV per atom above the lowest, with another gap and another ranking of the magnetic orders. In our tests against measurement, r²SCAN bound trivalent americium too weakly, by about 0.8 eV for each Am atom, and tetravalent by 0.4. So it can make americium divalent where it really isn't.", "The ground state's moments on americium are the spins alone, without the orbital moments that spin–orbit coupling brings. In trivalent americium, the usual kind, the orbital moment cancels the spin, so americium may really have no moment.", "r²SCAN puts the filled 5f levels of americium too high and the empty ones too low, which can close a gap, and then makes its magnetic order unreliable.", "Without a U, r²SCAN can turn an insulating oxide or halide with moments into a metal.", "r²SCAN can give a metal moments that are too large, or that the real one lacks, and can choose the wrong order."], "caution": "Some of these results are doubtful; see the notes after them.", "structure": {"cell": {"a": 8.457}, "sites": [["Ra", "8c", 0.25, 0.25, 0.25], ["Pd", "4a", 0, 0, 0], ["Am", "4b", 0.5, 0.5, 0.5], ["O", "24e", 0.243, 0, 0]], "relaxed_in": "r²SCAN", "starting_structure": "a guess, made by putting other elements into another crystal's structure, with its cell estimated from like compounds, by learned potentials and a fit to DFT's volumes"}, "values": {"band_gap_eV": 1.07, "gap_type": "indirect", "valence_top_at": "Γ", "conduction_bottom_at": "near k = (0.4, 0.4, 0)", "least_direct_gap_eV": 1.18, "least_direct_gap_at": "near k = (0.4, 0, 0)", "band_gap_with_spin_orbit_eV": null}, "ground_state": {"method": "r²SCAN", "program": "our DFT code", "energy_above_hull_meV_per_atom": 19, "band_gap_eV": 0.0, "band_gap_with_spin_orbit_eV": 0.0, "magnetic_order": "ferromagnetic"}, "notes_on_the_results": {"notes": ["Both edges belong to the majority spin.", "HSE06's state is the lower of two that were found with the d or f orbitals filled differently, by 38 meV per atom.", "HSE06 can hold up moments and open a false gap in a compound of a 4d or 5d metal that is really a metal, as many ruthenates and molybdates are.", "The structure was relaxed as a metal's, since r²SCAN leaves it no gap."]}, "run_times": {"this_property": ["Our DFT code, HSE06 single point with band energies, 4 runs (10 atoms, 5×5×5 k-mesh, bands at 5 k-points, spin-polarised): 4.3 to 5.8 min each on 32 vCPUs, summing to 20 min.", "Our DFT code, PBEsol+U single point, 5 runs (10 atoms, 16 k-points, spin-polarised): 7 to 9 s each on 4 vCPUs (Intel Xeon), summing to 41 s.", "Our DFT code, PBEsol+U search for the lowest filling of the orbitals (10 atoms, 16 k-points, spin-polarised, light settings): 75 s on 4 vCPUs (Intel Xeon).", "Together these used 11 vCPU-hours."]}}